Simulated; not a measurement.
{"formula": "Mg4Hf", "space_group": "I4/mmm", "property": "orbital make-up of the electronic states", "method": {"name": "r²SCAN, with Löwdin's projections of the states", "program": "our DFT code", "known_error": "In our tests on 61 crystals, our DFT code and VASP agreed within 0.05 eV on a centre and 1 point on a share nine times in ten, but another choice of orbitals often changes a share by 10 to 60% of itself, and typically moves a centre by 0.1 eV, or by 0.3 for an early metal's d and 0.7 for a metal's p."}, "notes": ["Our DFT code projects the states on free atoms' orbitals, made orthogonal by Löwdin's method, and our own script averages over energy, so counts and shares are approximate.", "A shell's centre is the mean energy of the middle 80% of its filled states, over all its element's atoms, and its marks are the means around their 10% and 90% points. Its count includes its share of the bonds, so a formally empty shell has one too.", "Energies are from the Fermi level, and states are counted down to −17 eV. A shell may have gaps between its marks, so its centre is a mean and needn't be a level. Weight in a distant band can pull a mark far out, and the centre too.", "Densities of states are of both spins, and are converged to about 5%, except beside narrow peaks and in dips. Those at the Fermi level are averaged over about 0.1 eV, so beside a steep edge they take in its tail.", "These states are calculated without spin–orbit coupling, which would split Hf 5d."], "caution": "Some of these results are doubtful; see the notes after them.", "structure": {"cell": {"a": 3.159, "c": 22.021}, "sites": [["Mg", "4e", 0, 0, 0.2001], ["Mg", "4e", 0, 0, 0.4006], ["Hf", "2a", 0, 0, 0]], "relaxed_in": "r²SCAN", "starting_structure": "a calculated one from the Alexandria database"}, "values": {"filled_shells": {"Hf 5d": {"electrons_per_atom": 3.6, "centre_eV": -1.2, "lower_mark_eV": -3.0, "upper_mark_eV": -0.2}}, "states_at_the_fermi_level_per_eV_per_atom": 0.47, "mean_states_per_eV_per_atom_in_ranges_from_the_fermi_level": {"−1.5 to 0 eV": 0.62, "−0.3 to 0 eV": 0.61, "0 to 0.3 eV": 0.4, "0 to 1.5 eV": 0.53}, "shares_at_the_fermi_level_percent": {"Hf 5d": 54, "the rest": 46}, "states_at_the_fermi_level_per_eV_per_atom_of_its_element": {"Hf 5d": 1.28}}, "ground_state": {"method": "r²SCAN", "program": "our DFT code", "energy_above_hull_meV_per_atom": 56, "magnetic_order": "none"}, "notes_on_the_results": {"notes": ["Within 1.5 eV of the Fermi level the density of states, per eV and atom and averaged over about 0.1 eV, is highest (0.83) at +0.95 eV. Within 1.5 eV of the Fermi level it is lowest (0.31) at +0.40 eV.", "The rest of the states lies in shells that aren't named, such as most elements' outer s, or in no orbital, as between the atoms. At the Fermi level it is so large that the named shells are a poor description. Most metals' empty p shells aren't projected on, so their neighbours' counts and shares take in part of that weight."]}, "run_times": {"this_property": ["Our DFT code, r²SCAN single point with density of states (5 atoms, 11×11×11 k-mesh, 21×21×21 k-mesh for the density of states): 15 s on 16 vCPUs (AMD EPYC)."]}}